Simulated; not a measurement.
{"material": "amorphous SiTiO₄ on 4H-SiC", "family": "amorphous insulators on GaN and silicon carbide", "design": {"channel": "4H-SiC", "host": "Si", "guest": "Ti", "share": 0.5, "nitrogen": 0}, "what": "one periodic stack of amorphous SiTiO₄ and 4H-SiC(0001), with two interfaces", "formula": "Ti17C120H24O80Si137", "method": "Quenched from the melt with the learned potential PET-MAD, and partly relaxed in r²SCAN with the channel's inner planes held. The barriers use this stack's line-up, HSE06 edges for the channel, and dielectric-dependent PBE0 edges for the vibrating glass. The channel is two mirrored halves, whose backs are capped with hydrogen and face each other across a gap.", "check_against_measurements": {"summary": "Barriers for holes were compared with 18 photoemission values from three groups, mostly of simple oxides on GaN. A change of insulator within one group's values was 0.63 eV off, against 1.03 eV for predicting no change, but among the metal oxides alone it was hardly better than predicting no change. Barriers for electrons failed the same check (1.6 eV off, no better than no change), and oxynitrides, the interface's own dipole and the other properties are unchecked.", "properties": {"barrier for holes": {"bar": "missed, with an error in a change of 0.63 eV, where 0.5 was allowed and predicting no change gives 1.03", "least_change_taken_as_resolved": "0.65 eV"}}, "failed": {"barrier for electrons": "an error in a change of 1.63 eV, against a bar of 0.50 and 1.60 for predicting no change"}}, "caveats": ["The hybrid's gaps of these glasses can miss those of real films by about 2 eV either way. Silica's is 9.9 eV against a measured 8.9 (Afanas'ev and Stesmans, 2000), and MgO's barriers on GaN are 2.3 eV for holes and 0.1 for electrons, against a measured 1.2 and 2.8 (Supardan and colleagues, 2019)."], "caution": "Some of these results are doubtful; see the notes after them.", "against_photoemission": "This very pair wasn't compared. In the check's SiO₂ on 4H-SiC, the insulator's conduction edge over the channel's valence edge is 0.13 eV above one group's measured value, and the barrier for holes is 0.88 eV above one group's measured value. This design may miss by another amount.", "quench_ps": 13.8, "barriers_ev": {"electrons": 0.592, "holes": 2.849}, "r2scan_gap_at_one_k_point_ev": 1.857, "largest_force_left_ev_angstrom": 0.081, "structure_from_learned_potential": {"lattice_angstrom": [[9.228, 5.328, 0.0], [-9.228, 5.328, 0.0], [0.0, 0.0, 45.458]], "sites_fractional": [["Si", 0.0002, 0.5017, 0.6043], ["Si", 0.1668, 0.8331, 0.6014], ["Si", 0.0011, 0.998, 0.6031], ["Si", 0.1657, 0.3328, 0.603], ["Si", 0.3345, 0.6731, 0.6023], ["Si", 0.3324, 0.1664, 0.603], ["Si", 0.5002, 0.5019, 0.6045], ["Si", 0.6611, 0.8336, 0.6026], ["Si", 0.4988, 0.0003, 0.5993], ["Si", 0.6645, 0.3298, 0.6045], ["Si", 0.8314, 0.6723, 0.6033], ["Si", 0.831, 0.1655, 0.6016], ["C", 0.1646, 0.6656, 0.5886], ["C", 0.3319, 0.0009, 0.588], ["C", 0.1655, 0.166, 0.5893], ["C", 0.3332, 0.5019, 0.5903], ["C", 0.4996, 0.8349, 0.587], ["C", 0.5002, 0.3345, 0.5903], ["C", 0.6639, 0.6675, 0.5892], ["C", 0.8336, 0.9989, 0.5896], ["C", 0.6666, 0.168, 0.5877], ["C", 0.8311, 0.5013, 0.5913], ["C", 0.0001, 0.8332, 0.5885], ["C", 0.9988, 0.334, 0.5897], ["Si", 0.1659, 0.6661, 0.5474], ["Si", 0.3328, 0.0003, 0.5469], ["Si", 0.1663, 0.1663, 0.5476], ["Si", 0.3335, 0.5003, 0.5481], ["Si", 0.5, 0.8333, 0.5465], ["Si", 0.5003, 0.3338, 0.5481], ["Si", 0.6658, 0.6665, 0.5477], ["Si", 0.8334, 0.9996, 0.5476], ["Si", 0.6668, 0.1674, 0.5469], ["Si", 0.8328, 0.5002, 0.5484], ["Si", 0.9998, 0.8332, 0.5473], ["Si", 0.9999, 0.3338, 0.5477], ["C", 0.1667, 0.5, 0.5337], ["C", 0.3333, 0.8333, 0.5337], ["C", 0.1667, 1.0, 0.5337], ["C", 0.3333, 0.3333, 0.5337], ["C", 0.5, 0.6667, 0.5337], ["C", 0.5, 0.1667, 0.5337], ["C", 0.6667, 0.5, 0.5337], ["C", 0.8333, 0.8333, 0.5337], ["C", 0.6667, 1.0, 0.5337], ["C", 0.8333, 0.3333, 0.5337], ["C", 0.0, 0.6667, 0.5337], ["C", 0.0, 0.1667, 0.5337], ["Si", 0.1667, 0.5, 0.4921], ["Si", 0.3333, 0.8333, 0.4921], ["Si", 0.1667, 1.0, 0.4921], ["Si", 0.3333, 0.3333, 0.4921], ["Si", 0.5, 0.6667, 0.4921], ["Si", 0.5, 0.1667, 0.4921], ["Si", 0.6667, 0.5, 0.4921], ["Si", 0.8333, 0.8333, 0.4921], ["Si", 0.6667, 1.0, 0.4921], ["Si", 0.8333, 0.3333, 0.4921], ["Si", 0.0, 0.6667, 0.4921], ["Si", 0.0, 0.1667, 0.4921], ["C", 0.1667, 0.6667, 0.4782], ["C", 0.3333, 0.0, 0.4782], ["C", 0.1667, 0.1667, 0.4782], ["C", 0.3333, 0.5, 0.4782], ["C", 0.5, 0.8333, 0.4782], ["C", 0.5, 0.3333, 0.4782], ["C", 0.6667, 0.6667, 0.4782], ["C", 0.8333, 0.0, 0.4782], ["C", 0.6667, 0.1667, 0.4782], ["C", 0.8333, 0.5, 0.4782], ["C", 0.0, 0.8333, 0.4782], ["C", 0.0, 0.3333, 0.4782], ["Si", 0.1667, 0.6667, 0.4367], ["Si", 0.3333, 0.0, 0.4367], ["Si", 0.1667, 0.1667, 0.4367], ["Si", 0.3333, 0.5, 0.4367], ["Si", 0.5, 0.8333, 0.4367], ["Si", 0.5, 0.3333, 0.4367], ["Si", 0.6667, 0.6667, 0.4367], ["Si", 0.8333, 0.0, 0.4367], ["Si", 0.6667, 0.1667, 0.4367], ["Si", 0.8333, 0.5, 0.4367], ["Si", 0.0, 0.8333, 0.4367], ["Si", 0.0, 0.3333, 0.4367], ["C", 1.0, 0.5, 0.4229], ["C", 0.1667, 0.8333, 0.4229], ["C", 0.0, 0.0, 0.4229], ["C", 0.1667, 0.3333, 0.4229], ["C", 0.3333, 0.6667, 0.4229], ["C", 0.3333, 0.1667, 0.4229], ["C", 0.5, 0.5, 0.4229], ["C", 0.6667, 0.8333, 0.4229], ["C", 0.5, 1.0, 0.4229], ["C", 0.6667, 0.3333, 0.4229], ["C", 0.8333, 0.6667, 0.4229], ["C", 0.8333, 0.1667, 0.4229], ["Si", 1.0, 0.5, 0.3813], ["Si", 0.1667, 0.8333, 0.3813], ["Si", 0.0, 0.0, 0.3813], ["Si", 0.1667, 0.3333, 0.3813], ["Si", 0.3333, 0.6667, 0.3813], ["Si", 0.3333, 0.1667, 0.3813], ["Si", 0.5, 0.5, 0.3813], ["Si", 0.6667, 0.8333, 0.3813], ["Si", 0.5, 1.0, 0.3813], ["Si", 0.6667, 0.3333, 0.3813], ["Si", 0.8333, 0.6667, 0.3813], ["Si", 0.8333, 0.1667, 0.3813], ["C", 0.1667, 0.6667, 0.3674], ["C", 0.3333, 0.0, 0.3674], ["C", 0.1667, 0.1667, 0.3674], ["C", 0.3333, 0.5, 0.3674], ["C", 0.5, 0.8333, 0.3674], ["C", 0.5, 0.3333, 0.3674], ["C", 0.6667, 0.6667, 0.3674], ["C", 0.8333, 0.0, 0.3674], ["C", 0.6667, 0.1667, 0.3674], ["C", 0.8333, 0.5, 0.3674], ["C", 0.0, 0.8333, 0.3674], ["C", 0.0, 0.3333, 0.3674], ["H", 0.1667, 0.6667, 0.3439], ["H", 0.3333, 0.0, 0.3439], ["H", 0.1667, 0.1667, 0.3439], ["H", 0.3333, 0.5, 0.3439], ["H", 0.5, 0.8333, 0.3439], ["H", 0.5, 0.3333, 0.3439], ["H", 0.6667, 0.6667, 0.3439], ["H", 0.8333, 0.0, 0.3439], ["H", 0.6667, 0.1667, 0.3439], ["H", 0.8333, 0.5, 0.3439], ["H", 0.0, 0.8333, 0.3439], ["H", 0.0, 0.3333, 0.3439], ["Si", 0.0025, 0.505, 0.0008], ["Si", 0.1648, 0.8338, 0.0022], ["Si", 0.0003, 0.0029, 0.9991], ["Si", 0.1691, 0.3379, 0.0008], ["Si", 0.3312, 0.6672, 0.0031], ["Si", 0.326, 0.1645, 0.9976], ["Si", 0.4991, 0.5094, 0.0], ["Si", 0.6674, 0.8372, 0.0017], ["Si", 0.4913, 0.9928, 0.9965], ["Si", 0.6682, 0.3387, 0.998], ["Si", 0.832, 0.6668, 0.0005], ["Si", 0.8372, 0.1759, 0.9982], ["C", 0.1664, 0.6687, 0.0154], ["C", 0.3334, 0.0025, 0.013], ["C", 0.1658, 0.1687, 0.0138], ["C", 0.3334, 0.502, 0.0156], ["C", 0.4992, 0.8365, 0.0146], ["C", 0.4979, 0.3363, 0.0106], ["C", 0.668, 0.6696, 0.0146], ["C", 0.8343, 0.0062, 0.0126], ["C", 0.662, 0.166, 0.0103], ["C", 0.8322, 0.5005, 0.0142], ["C", 0.997, 0.834, 0.014], ["C", 0.0015, 0.3374, 0.0141], ["Si", 0.1664, 0.6667, 0.0562], ["Si", 0.3342, 0.001, 0.0549], ["Si", 0.1666, 0.1669, 0.0551], ["Si", 0.3335, 0.5, 0.0562], ["Si", 0.5, 0.8348, 0.0557], ["Si", 0.4995, 0.3337, 0.0542], ["Si", 0.667, 0.6669, 0.0558], ["Si", 0.834, 0.0018, 0.0548], ["Si", 0.6653, 0.1661, 0.0539], ["Si", 0.8328, 0.4997, 0.0554], ["Si", 0.9991, 0.8334, 0.0554], ["Si", 0.0001, 0.3337, 0.0553], ["C", 0.1667, 0.5, 0.0691], ["C", 0.3333, 0.8333, 0.0691], ["C", 0.1667, 1.0, 0.0691], ["C", 0.3333, 0.3333, 0.0691], ["C", 0.5, 0.6667, 0.0691], ["C", 0.5, 0.1667, 0.0691], ["C", 0.6667, 0.5, 0.0691], ["C", 0.8333, 0.8333, 0.0691], ["C", 0.6667, 1.0, 0.0691], ["C", 0.8333, 0.3333, 0.0691], ["C", 0.0, 0.6667, 0.0691], ["C", 0.0, 0.1667, 0.0691], ["Si", 0.1667, 0.5, 0.1108], ["Si", 0.3333, 0.8333, 0.1108], ["Si", 0.1667, 1.0, 0.1108], ["Si", 0.3333, 0.3333, 0.1108], ["Si", 0.5, 0.6667, 0.1108], ["Si", 0.5, 0.1667, 0.1108], ["Si", 0.6667, 0.5, 0.1108], ["Si", 0.8333, 0.8333, 0.1108], ["Si", 0.6667, 1.0, 0.1108], ["Si", 0.8333, 0.3333, 0.1108], ["Si", 0.0, 0.6667, 0.1108], ["Si", 0.0, 0.1667, 0.1108], ["C", 0.1667, 0.6667, 0.1247], ["C", 0.3333, 0.0, 0.1247], ["C", 0.1667, 0.1667, 0.1247], ["C", 0.3333, 0.5, 0.1247], ["C", 0.5, 0.8333, 0.1247], ["C", 0.5, 0.3333, 0.1247], ["C", 0.6667, 0.6667, 0.1247], ["C", 0.8333, 0.0, 0.1247], ["C", 0.6667, 0.1667, 0.1247], ["C", 0.8333, 0.5, 0.1247], ["C", 0.0, 0.8333, 0.1247], ["C", 0.0, 0.3333, 0.1247], ["Si", 0.1667, 0.6667, 0.1662], ["Si", 0.3333, 0.0, 0.1662], ["Si", 0.1667, 0.1667, 0.1662], ["Si", 0.3333, 0.5, 0.1662], ["Si", 0.5, 0.8333, 0.1662], ["Si", 0.5, 0.3333, 0.1662], ["Si", 0.6667, 0.6667, 0.1662], ["Si", 0.8333, 0.0, 0.1662], ["Si", 0.6667, 0.1667, 0.1662], ["Si", 0.8333, 0.5, 0.1662], ["Si", 0.0, 0.8333, 0.1662], ["Si", 0.0, 0.3333, 0.1662], ["C", 1.0, 0.5, 0.1799], ["C", 0.1667, 0.8333, 0.1799], ["C", 0.0, 0.0, 0.1799], ["C", 0.1667, 0.3333, 0.1799], ["C", 0.3333, 0.6667, 0.1799], ["C", 0.3333, 0.1667, 0.1799], ["C", 0.5, 0.5, 0.1799], ["C", 0.6667, 0.8333, 0.1799], ["C", 0.5, 1.0, 0.1799], ["C", 0.6667, 0.3333, 0.1799], ["C", 0.8333, 0.6667, 0.1799], ["C", 0.8333, 0.1667, 0.1799], ["Si", 1.0, 0.5, 0.2216], ["Si", 0.1667, 0.8333, 0.2216], ["Si", 0.0, 0.0, 0.2216], ["Si", 0.1667, 0.3333, 0.2216], ["Si", 0.3333, 0.6667, 0.2216], ["Si", 0.3333, 0.1667, 0.2216], ["Si", 0.5, 0.5, 0.2216], ["Si", 0.6667, 0.8333, 0.2216], ["Si", 0.5, 1.0, 0.2216], ["Si", 0.6667, 0.3333, 0.2216], ["Si", 0.8333, 0.6667, 0.2216], ["Si", 0.8333, 0.1667, 0.2216], ["C", 0.1667, 0.6667, 0.2354], ["C", 0.3333, 0.0, 0.2354], ["C", 0.1667, 0.1667, 0.2354], ["C", 0.3333, 0.5, 0.2354], ["C", 0.5, 0.8333, 0.2354], ["C", 0.5, 0.3333, 0.2354], ["C", 0.6667, 0.6667, 0.2354], ["C", 0.8333, 0.0, 0.2354], ["C", 0.6667, 0.1667, 0.2354], ["C", 0.8333, 0.5, 0.2354], ["C", 0.0, 0.8333, 0.2354], ["C", 0.0, 0.3333, 0.2354], ["H", 0.1667, 0.6667, 0.259], ["H", 0.3333, 0.0, 0.259], ["H", 0.1667, 0.1667, 0.259], ["H", 0.3333, 0.5, 0.259], ["H", 0.5, 0.8333, 0.259], ["H", 0.5, 0.3333, 0.259], ["H", 0.6667, 0.6667, 0.259], ["H", 0.8333, 0.0, 0.259], ["H", 0.6667, 0.1667, 0.259], ["H", 0.8333, 0.5, 0.259], ["H", 0.0, 0.8333, 0.259], ["H", 0.0, 0.3333, 0.259], ["O", 0.3606, 0.9963, 0.6849], ["O", 0.113, 0.8256, 0.8598], ["Ti", 0.3352, 0.4358, 0.7859], ["O", 0.669, 0.1137, 0.8565], ["Ti", 0.9031, 0.3526, 0.9341], ["O", 0.6861, 0.5979, 0.6977], ["O", 0.2516, 0.7766, 0.9142], ["Si", 0.1387, 0.9622, 0.7798], ["O", 0.659, 0.2999, 0.6403], ["O", 0.0386, 0.8651, 0.8069], ["Ti", 0.1517, 0.0554, 0.9339], ["O", 0.9723, 0.7849, 0.6864], ["O", 0.0353, 0.8451, 0.9208], ["O", 0.8091, 0.1537, 0.6377], ["Ti", 0.9961, 0.5867, 0.7564], ["O", 0.8371, 0.4128, 0.763], ["O", 0.6057, 0.2347, 0.7939], ["O", 0.8058, 0.8845, 0.6807], ["O", 0.347, 0.4799, 0.9163], ["Si", 0.8511, 0.6429, 0.7053], ["Si", 0.7766, 0.2863, 0.7879], ["O", 0.8156, 0.2289, 0.9036], ["O", 0.8621, 0.8204, 0.8526], ["O", 0.6299, 0.5046, 0.9186], ["Ti", 0.3736, 0.9191, 0.7544], ["O", 0.3904, 0.7941, 0.7304], ["Si", 0.7225, 0.8331, 0.8615], ["O", 0.2716, 0.0864, 0.9012], ["O", 0.8983, 0.6708, 0.7394], ["Ti", 0.1413, 0.2939, 0.6779], ["O", 0.1616, 0.8244, 0.9667], ["O", 0.3452, 0.7088, 0.637], ["O", 0.9739, 0.2288, 0.8588], ["O", 0.2999, 0.0812, 0.7925], ["Ti", 0.2941, 0.6054, 0.7198], ["O", 0.4549, 0.1159, 0.7473], ["Si", 0.3155, 0.1691, 0.8702], ["O", 0.4219, 0.1179, 0.855], ["O", 0.6434, 0.8338, 0.6378], ["Ti", 0.5001, 0.5059, 0.8935], ["O", 0.3289, 0.1613, 0.6386], ["O", 0.1254, 0.2001, 0.9186], ["O", 0.6476, 0.8229, 0.9661], ["Ti", 0.216, 0.7441, 0.87], ["O", 0.0821, 0.4221, 0.9196], ["Si", 0.0752, 0.2014, 0.8353], ["O", 0.1776, 0.8378, 0.6375], ["Ti", 0.5601, 0.8031, 0.7985], ["O", 0.3966, 0.8619, 0.8567], ["Ti", 0.8875, 0.0381, 0.7792], ["O", 0.455, 0.6066, 0.8025], ["Si", 0.4556, 0.2028, 0.7774], ["O", 0.8711, 0.3612, 0.818], ["O", 0.5, 0.0166, 0.9032], ["O", 0.9493, 0.0689, 0.8161], ["Ti", 0.3271, 0.1467, 0.6784], ["O", 0.6012, 0.6796, 0.8756], ["O", 0.8562, 0.2116, 0.9629], ["Si", 0.9885, 0.5304, 0.8238], ["O", 0.5028, 0.5482, 0.9645], ["O", 0.0082, 0.5202, 0.9654], ["Ti", 0.6557, 0.1356, 0.6574], ["O", 0.4603, 0.3264, 0.6895], ["O", 0.1106, 0.5735, 0.8501], ["O", 0.1002, 0.5474, 0.7296], ["O", 0.7798, 0.9748, 0.8824], ["O", 0.8972, 0.6106, 0.8327], ["Si", 0.5016, 0.0331, 0.8672], ["Si", 0.4278, 0.8869, 0.9269], ["O", 0.4983, 0.0007, 0.6358], ["O", 0.0498, 0.0317, 0.764], ["O", 0.7226, 0.8658, 0.7758], ["O", 0.0014, 0.9818, 0.6393], ["O", 0.3029, 0.1459, 0.962], ["O", 0.8311, 0.7024, 0.6386], ["O", 0.5141, 0.7039, 0.6884], ["Si", 0.8144, 0.1394, 0.8748], ["O", 0.4196, 0.3464, 0.8717], ["Si", 0.7483, 0.5133, 0.9411], ["O", 0.2991, 0.4577, 0.6928], ["Si", 0.9068, 0.8429, 0.661], ["O", 0.6892, 0.3649, 0.9613], ["O", 0.1596, 0.1421, 0.69], ["Si", 0.4952, 0.6922, 0.9526], ["O", 0.3436, 0.6679, 0.9672], ["O", 0.6465, 0.8605, 0.8333], ["O", 0.0742, 0.602, 0.7933], ["O", 0.2068, 0.6711, 0.6846], ["Si", 0.1886, 0.3634, 0.9299], ["Si", 0.9751, 0.7844, 0.8376], ["O", 0.0056, 0.5041, 0.6401], ["O", 0.1798, 0.3309, 0.8123], ["Ti", 0.0211, 0.5046, 0.6805], ["Ti", 0.5074, 0.515, 0.6807], ["O", 0.1612, 0.3222, 0.6386], ["O", 0.6303, 0.9913, 0.6835], ["O", 0.8653, 0.5047, 0.6938], ["O", 0.8147, 0.1637, 0.7764], ["O", 0.4395, 0.3465, 0.776], ["O", 0.8827, 0.5261, 0.9212], ["O", 0.9937, 0.3239, 0.6877], ["O", 0.4925, 0.7761, 0.9226], ["O", 0.1763, 0.8565, 0.7591], ["Ti", 0.0642, 0.7137, 0.9357], ["Ti", 0.3095, 0.8311, 0.6613], ["O", 0.5072, 0.509, 0.6405], ["O", 0.8261, 0.6529, 0.9637], ["O", 0.465, 0.9627, 0.96], ["O", 0.1883, 0.3565, 0.9655], ["O", 0.0091, 0.0036, 0.964], ["Si", 0.643, 0.8507, 0.6738], ["O", 0.4564, 0.89, 0.7865], ["O", 0.1741, 0.1444, 0.8515], ["O", 0.3092, 0.5074, 0.7515]]}, "structure_after_r2scan": {"lattice_angstrom": [[9.228, 5.328, 0.0], [-9.228, 5.328, 0.0], [0.0, 0.0, 45.458]], "sites_fractional": [["Si", 0.9999, 0.4995, 0.6037], ["Si", 0.166, 0.8308, 0.6015], ["Si", 0.0003, 0.9957, 0.6032], ["Si", 0.1658, 0.3313, 0.603], ["Si", 0.3342, 0.6708, 0.6023], ["Si", 0.332, 0.1646, 0.6029], ["Si", 0.5005, 0.5, 0.6044], ["Si", 0.6616, 0.832, 0.6024], ["Si", 0.498, 0.9977, 0.5995], ["Si", 0.6641, 0.3275, 0.6046], ["Si", 0.8315, 0.6701, 0.6033], ["Si", 0.8309, 0.1635, 0.6016], ["C", 0.1645, 0.664, 0.5885], ["C", 0.3314, 0.999, 0.5882], ["C", 0.165, 0.1643, 0.5895], ["C", 0.3333, 0.5003, 0.5904], ["C", 0.4996, 0.833, 0.5872], ["C", 0.5, 0.3327, 0.5903], ["C", 0.6642, 0.666, 0.5893], ["C", 0.8335, 0.9974, 0.5896], ["C", 0.666, 0.1657, 0.5879], ["C", 0.8308, 0.4994, 0.5914], ["C", 0.9998, 0.8314, 0.5886], ["C", 0.9988, 0.332, 0.5896], ["Si", 0.166, 0.6659, 0.5474], ["Si", 0.3327, 0.9999, 0.547], ["Si", 0.1661, 0.1659, 0.5477], ["Si", 0.3336, 0.5002, 0.5481], ["Si", 0.5, 0.833, 0.5466], ["Si", 0.5004, 0.3335, 0.5482], ["Si", 0.6658, 0.6662, 0.5477], ["Si", 0.8335, 0.9993, 0.5477], ["Si", 0.6666, 0.1668, 0.5469], ["Si", 0.8325, 0.4998, 0.5484], ["Si", 0.9999, 0.8328, 0.5473], ["Si", 0.9999, 0.3332, 0.5477], ["C", 0.1667, 0.5, 0.5337], ["C", 0.3333, 0.8333, 0.5337], ["C", 0.1667, 1.0, 0.5337], ["C", 0.3333, 0.3333, 0.5337], ["C", 0.5, 0.6667, 0.5337], ["C", 0.5, 0.1667, 0.5337], ["C", 0.6667, 0.5, 0.5337], ["C", 0.8333, 0.8333, 0.5337], ["C", 0.6667, 1.0, 0.5337], ["C", 0.8333, 0.3333, 0.5337], ["C", 0.0, 0.6667, 0.5337], ["C", 0.0, 0.1667, 0.5337], ["Si", 0.1667, 0.5, 0.4921], ["Si", 0.3333, 0.8333, 0.4921], ["Si", 0.1667, 1.0, 0.4921], ["Si", 0.3333, 0.3333, 0.4921], ["Si", 0.5, 0.6667, 0.4921], ["Si", 0.5, 0.1667, 0.4921], ["Si", 0.6667, 0.5, 0.4921], ["Si", 0.8333, 0.8333, 0.4921], ["Si", 0.6667, 1.0, 0.4921], ["Si", 0.8333, 0.3333, 0.4921], ["Si", 0.0, 0.6667, 0.4921], ["Si", 0.0, 0.1667, 0.4921], ["C", 0.1667, 0.6667, 0.4782], ["C", 0.3333, 0.0, 0.4782], ["C", 0.1667, 0.1667, 0.4782], ["C", 0.3333, 0.5, 0.4782], ["C", 0.5, 0.8333, 0.4782], ["C", 0.5, 0.3333, 0.4782], ["C", 0.6667, 0.6667, 0.4782], ["C", 0.8333, 0.0, 0.4782], ["C", 0.6667, 0.1667, 0.4782], ["C", 0.8333, 0.5, 0.4782], ["C", 0.0, 0.8333, 0.4782], ["C", 0.0, 0.3333, 0.4782], ["Si", 0.1667, 0.6667, 0.4367], ["Si", 0.3333, 0.0, 0.4367], ["Si", 0.1667, 0.1667, 0.4367], ["Si", 0.3333, 0.5, 0.4367], ["Si", 0.5, 0.8333, 0.4367], ["Si", 0.5, 0.3333, 0.4367], ["Si", 0.6667, 0.6667, 0.4367], ["Si", 0.8333, 0.0, 0.4367], ["Si", 0.6667, 0.1667, 0.4367], ["Si", 0.8333, 0.5, 0.4367], ["Si", 0.0, 0.8333, 0.4367], ["Si", 0.0, 0.3333, 0.4367], ["C", 1.0, 0.5, 0.4229], ["C", 0.1667, 0.8333, 0.4229], ["C", 0.0, 0.0, 0.4229], ["C", 0.1667, 0.3333, 0.4229], ["C", 0.3333, 0.6667, 0.4229], ["C", 0.3333, 0.1667, 0.4229], ["C", 0.5, 0.5, 0.4229], ["C", 0.6667, 0.8333, 0.4229], ["C", 0.5, 1.0, 0.4229], ["C", 0.6667, 0.3333, 0.4229], ["C", 0.8333, 0.6667, 0.4229], ["C", 0.8333, 0.1667, 0.4229], ["Si", 1.0, 0.5, 0.3813], ["Si", 0.1667, 0.8333, 0.3813], ["Si", 0.0, 0.0, 0.3813], ["Si", 0.1667, 0.3333, 0.3813], ["Si", 0.3333, 0.6667, 0.3813], ["Si", 0.3333, 0.1667, 0.3813], ["Si", 0.5, 0.5, 0.3813], ["Si", 0.6667, 0.8333, 0.3813], ["Si", 0.5, 1.0, 0.3813], ["Si", 0.6667, 0.3333, 0.3813], ["Si", 0.8333, 0.6667, 0.3813], ["Si", 0.8333, 0.1667, 0.3813], ["C", 0.1667, 0.6667, 0.3674], ["C", 0.3333, 0.0, 0.3674], ["C", 0.1667, 0.1667, 0.3674], ["C", 0.3333, 0.5, 0.3674], ["C", 0.5, 0.8333, 0.3674], ["C", 0.5, 0.3333, 0.3674], ["C", 0.6667, 0.6667, 0.3674], ["C", 0.8333, 0.0, 0.3674], ["C", 0.6667, 0.1667, 0.3674], ["C", 0.8333, 0.5, 0.3674], ["C", 0.0, 0.8333, 0.3674], ["C", 0.0, 0.3333, 0.3674], ["H", 0.1667, 0.6667, 0.3439], ["H", 0.3333, 0.0, 0.3439], ["H", 0.1667, 0.1667, 0.3439], ["H", 0.3333, 0.5, 0.3439], ["H", 0.5, 0.8333, 0.3439], ["H", 0.5, 0.3333, 0.3439], ["H", 0.6667, 0.6667, 0.3439], ["H", 0.8333, 0.0, 0.3439], ["H", 0.6667, 0.1667, 0.3439], ["H", 0.8333, 0.5, 0.3439], ["H", 0.0, 0.8333, 0.3439], ["H", 0.0, 0.3333, 0.3439], ["Si", 0.0034, 0.5036, 0.0008], ["Si", 0.1659, 0.833, 0.002], ["Si", 0.0014, 0.0014, 0.9992], ["Si", 0.1704, 0.3367, 0.001], ["Si", 0.3324, 0.6661, 0.0031], ["Si", 0.3278, 0.1641, 0.998], ["Si", 0.5002, 0.508, 0.0002], ["Si", 0.6684, 0.8361, 0.0019], ["Si", 0.4928, 0.9917, 0.9969], ["Si", 0.6694, 0.3367, 0.9986], ["Si", 0.8324, 0.665, 0.0007], ["Si", 0.8385, 0.1745, 0.9984], ["C", 0.1675, 0.6682, 0.0152], ["C", 0.3344, 0.0014, 0.013], ["C", 0.1667, 0.1677, 0.0139], ["C", 0.3341, 0.5008, 0.0156], ["C", 0.5003, 0.8354, 0.0148], ["C", 0.4994, 0.3354, 0.0107], ["C", 0.6693, 0.6687, 0.0147], ["C", 0.8355, 0.005, 0.0126], ["C", 0.6633, 0.1647, 0.0104], ["C", 0.8333, 0.4994, 0.0143], ["C", 0.9979, 0.8327, 0.0138], ["C", 0.0028, 0.3364, 0.014], ["Si", 0.1666, 0.6666, 0.0561], ["Si", 0.3341, 0.0005, 0.0549], ["Si", 0.1667, 0.1666, 0.0551], ["Si", 0.3335, 0.4998, 0.0561], ["Si", 0.5, 0.8345, 0.0557], ["Si", 0.4996, 0.3336, 0.0543], ["Si", 0.6672, 0.6667, 0.0557], ["Si", 0.8342, 0.0015, 0.0548], ["Si", 0.6655, 0.1657, 0.054], ["Si", 0.8331, 0.4996, 0.0555], ["Si", 0.9992, 0.833, 0.0554], ["Si", 0.0004, 0.3336, 0.0553], ["C", 0.1667, 0.5, 0.0691], ["C", 0.3333, 0.8333, 0.0691], ["C", 0.1667, 1.0, 0.0691], ["C", 0.3333, 0.3333, 0.0691], ["C", 0.5, 0.6667, 0.0691], ["C", 0.5, 0.1667, 0.0691], ["C", 0.6667, 0.5, 0.0691], ["C", 0.8333, 0.8333, 0.0691], ["C", 0.6667, 1.0, 0.0691], ["C", 0.8333, 0.3333, 0.0691], ["C", 0.0, 0.6667, 0.0691], ["C", 0.0, 0.1667, 0.0691], ["Si", 0.1667, 0.5, 0.1108], ["Si", 0.3333, 0.8333, 0.1108], ["Si", 0.1667, 1.0, 0.1108], ["Si", 0.3333, 0.3333, 0.1108], ["Si", 0.5, 0.6667, 0.1108], ["Si", 0.5, 0.1667, 0.1108], ["Si", 0.6667, 0.5, 0.1108], ["Si", 0.8333, 0.8333, 0.1108], ["Si", 0.6667, 1.0, 0.1108], ["Si", 0.8333, 0.3333, 0.1108], ["Si", 0.0, 0.6667, 0.1108], ["Si", 0.0, 0.1667, 0.1108], ["C", 0.1667, 0.6667, 0.1247], ["C", 0.3333, 0.0, 0.1247], ["C", 0.1667, 0.1667, 0.1247], ["C", 0.3333, 0.5, 0.1247], ["C", 0.5, 0.8333, 0.1247], ["C", 0.5, 0.3333, 0.1247], ["C", 0.6667, 0.6667, 0.1247], ["C", 0.8333, 0.0, 0.1247], ["C", 0.6667, 0.1667, 0.1247], ["C", 0.8333, 0.5, 0.1247], ["C", 0.0, 0.8333, 0.1247], ["C", 0.0, 0.3333, 0.1247], ["Si", 0.1667, 0.6667, 0.1662], ["Si", 0.3333, 0.0, 0.1662], ["Si", 0.1667, 0.1667, 0.1662], ["Si", 0.3333, 0.5, 0.1662], ["Si", 0.5, 0.8333, 0.1662], ["Si", 0.5, 0.3333, 0.1662], ["Si", 0.6667, 0.6667, 0.1662], ["Si", 0.8333, 0.0, 0.1662], ["Si", 0.6667, 0.1667, 0.1662], ["Si", 0.8333, 0.5, 0.1662], ["Si", 0.0, 0.8333, 0.1662], ["Si", 0.0, 0.3333, 0.1662], ["C", 1.0, 0.5, 0.1799], ["C", 0.1667, 0.8333, 0.1799], ["C", 0.0, 0.0, 0.1799], ["C", 0.1667, 0.3333, 0.1799], ["C", 0.3333, 0.6667, 0.1799], ["C", 0.3333, 0.1667, 0.1799], ["C", 0.5, 0.5, 0.1799], ["C", 0.6667, 0.8333, 0.1799], ["C", 0.5, 1.0, 0.1799], ["C", 0.6667, 0.3333, 0.1799], ["C", 0.8333, 0.6667, 0.1799], ["C", 0.8333, 0.1667, 0.1799], ["Si", 1.0, 0.5, 0.2216], ["Si", 0.1667, 0.8333, 0.2216], ["Si", 0.0, 0.0, 0.2216], ["Si", 0.1667, 0.3333, 0.2216], ["Si", 0.3333, 0.6667, 0.2216], ["Si", 0.3333, 0.1667, 0.2216], ["Si", 0.5, 0.5, 0.2216], ["Si", 0.6667, 0.8333, 0.2216], ["Si", 0.5, 1.0, 0.2216], ["Si", 0.6667, 0.3333, 0.2216], ["Si", 0.8333, 0.6667, 0.2216], ["Si", 0.8333, 0.1667, 0.2216], ["C", 0.1667, 0.6667, 0.2354], ["C", 0.3333, 0.0, 0.2354], ["C", 0.1667, 0.1667, 0.2354], ["C", 0.3333, 0.5, 0.2354], ["C", 0.5, 0.8333, 0.2354], ["C", 0.5, 0.3333, 0.2354], ["C", 0.6667, 0.6667, 0.2354], ["C", 0.8333, 0.0, 0.2354], ["C", 0.6667, 0.1667, 0.2354], ["C", 0.8333, 0.5, 0.2354], ["C", 0.0, 0.8333, 0.2354], ["C", 0.0, 0.3333, 0.2354], ["H", 0.1667, 0.6667, 0.259], ["H", 0.3333, 0.0, 0.259], ["H", 0.1667, 0.1667, 0.259], ["H", 0.3333, 0.5, 0.259], ["H", 0.5, 0.8333, 0.259], ["H", 0.5, 0.3333, 0.259], ["H", 0.6667, 0.6667, 0.259], ["H", 0.8333, 0.0, 0.259], ["H", 0.6667, 0.1667, 0.259], ["H", 0.8333, 0.5, 0.259], ["H", 0.0, 0.8333, 0.259], ["H", 0.0, 0.3333, 0.259], ["O", 0.3608, 0.9901, 0.6849], ["O", 0.1238, 0.8149, 0.8615], ["Ti", 0.3446, 0.421, 0.7869], ["O", 0.6773, 0.1026, 0.8567], ["Ti", 0.9071, 0.3479, 0.9344], ["O", 0.6904, 0.5913, 0.6984], ["O", 0.2572, 0.7732, 0.9145], ["Si", 0.1473, 0.9474, 0.7821], ["O", 0.6578, 0.2948, 0.6404], ["O", 0.0447, 0.8517, 0.8089], ["Ti", 0.1563, 0.0504, 0.9349], ["O", 0.9744, 0.7801, 0.6867], ["O", 0.0363, 0.8394, 0.9204], ["O", 0.8098, 0.152, 0.6378], ["Ti", 0.001, 0.5776, 0.7575], ["O", 0.8441, 0.4019, 0.7642], ["O", 0.6168, 0.2221, 0.7957], ["O", 0.808, 0.8794, 0.6811], ["O", 0.3505, 0.474, 0.9164], ["Si", 0.8561, 0.6371, 0.7058], ["Si", 0.7881, 0.276, 0.7893], ["O", 0.8236, 0.2242, 0.9036], ["O", 0.8713, 0.8083, 0.8551], ["O", 0.6282, 0.4914, 0.9195], ["Ti", 0.3796, 0.9009, 0.7576], ["O", 0.3963, 0.7813, 0.7321], ["Si", 0.7321, 0.8233, 0.8633], ["O", 0.279, 0.079, 0.9023], ["O", 0.9041, 0.6625, 0.7399], ["Ti", 0.1471, 0.2903, 0.6777], ["O", 0.1629, 0.8257, 0.9663], ["O", 0.3433, 0.7036, 0.6372], ["O", 0.9821, 0.2173, 0.8594], ["O", 0.3107, 0.0614, 0.7948], ["Ti", 0.2957, 0.592, 0.7214], ["O", 0.4645, 0.0966, 0.7497], ["Si", 0.3229, 0.1591, 0.8712], ["O", 0.4294, 0.1083, 0.8558], ["O", 0.6461, 0.8326, 0.6378], ["Ti", 0.5021, 0.4952, 0.894], ["O", 0.3283, 0.1578, 0.6385], ["O", 0.1314, 0.1953, 0.9189], ["O", 0.649, 0.8221, 0.9663], ["Ti", 0.2277, 0.7337, 0.8711], ["O", 0.087, 0.4184, 0.9197], ["Si", 0.0828, 0.1885, 0.8362], ["O", 0.1751, 0.8316, 0.6378], ["Ti", 0.5731, 0.7867, 0.7995], ["O", 0.4069, 0.8524, 0.8577], ["Ti", 0.8988, 0.0272, 0.78], ["O", 0.4711, 0.59, 0.8035], ["Si", 0.4649, 0.1852, 0.7796], ["O", 0.8836, 0.3514, 0.8191], ["O", 0.5091, 0.0128, 0.9037], ["O", 0.9562, 0.0548, 0.8171], ["Ti", 0.3269, 0.14, 0.678], ["O", 0.6082, 0.6717, 0.8772], ["O", 0.8589, 0.208, 0.9629], ["Si", 0.9994, 0.5209, 0.8251], ["O", 0.505, 0.5467, 0.9646], ["O", 0.0095, 0.5169, 0.9653], ["Ti", 0.6558, 0.1315, 0.6574], ["O", 0.4596, 0.3193, 0.6894], ["O", 0.1233, 0.5632, 0.8509], ["O", 0.1073, 0.5371, 0.7318], ["O", 0.7882, 0.9666, 0.8836], ["O", 0.9067, 0.5984, 0.8349], ["Si", 0.5105, 0.0248, 0.8679], ["Si", 0.4324, 0.8834, 0.9275], ["O", 0.4972, 0.9962, 0.6361], ["O", 0.0644, 0.0222, 0.7659], ["O", 0.7352, 0.8541, 0.7765], ["O", 0.0008, 0.9776, 0.6394], ["O", 0.3065, 0.1461, 0.9623], ["O", 0.8322, 0.6979, 0.6388], ["O", 0.5186, 0.6985, 0.6879], ["Si", 0.8224, 0.1308, 0.8755], ["O", 0.4241, 0.337, 0.8717], ["Si", 0.7506, 0.5067, 0.9417], ["O", 0.304, 0.4529, 0.6936], ["Si", 0.9087, 0.838, 0.6612], ["O", 0.6915, 0.3597, 0.9618], ["O", 0.1594, 0.135, 0.6899], ["Si", 0.498, 0.6903, 0.9529], ["O", 0.3459, 0.6663, 0.9672], ["O", 0.6584, 0.8476, 0.8341], ["O", 0.0809, 0.594, 0.7944], ["O", 0.2065, 0.6642, 0.6857], ["Si", 0.1923, 0.3582, 0.9302], ["Si", 0.9837, 0.772, 0.8399], ["O", 0.0064, 0.4999, 0.6396], ["O", 0.1878, 0.3179, 0.813], ["Ti", 0.0248, 0.499, 0.6792], ["Ti", 0.5123, 0.5106, 0.6806], ["O", 0.165, 0.3232, 0.6388], ["O", 0.6331, 0.9876, 0.6836], ["O", 0.8715, 0.4995, 0.6943], ["O", 0.8259, 0.1535, 0.7777], ["O", 0.4434, 0.3256, 0.7772], ["O", 0.8841, 0.5208, 0.9212], ["O", 0.0011, 0.3206, 0.6881], ["O", 0.495, 0.7712, 0.9226], ["O", 0.1809, 0.8398, 0.7612], ["Ti", 0.0657, 0.7106, 0.9358], ["Ti", 0.3071, 0.8241, 0.6613], ["O", 0.5085, 0.5045, 0.6406], ["O", 0.826, 0.6478, 0.9638], ["O", 0.4669, 0.96, 0.9603], ["O", 0.191, 0.3531, 0.9657], ["O", 0.0112, 0.0001, 0.9639], ["Si", 0.6463, 0.8472, 0.6737], ["O", 0.4634, 0.8692, 0.7891], ["O", 0.1811, 0.1303, 0.852], ["O", 0.3158, 0.4938, 0.753]]}, "definitions": "The barrier for holes is the channel's valence edge less the insulator's, and that for electrons is the insulator's conduction edge less the channel's. By our own rule, the glass's valence edge passes over one filled level for every 20 anions, which in oxides usually puts it 0.2 to 0.7 eV under the highest, and with nitrogen can put it further. Its conduction edge passes over up to as many empty levels that are spread over fewer than ten atoms.", "notes_on_the_results": {"known_limit": "Against 12 measured cases on GaN and SiC, ten of this method's conduction edges were within about 0.8 eV, as often high as low. MgO's was about 3 eV too low, and that of an oxide of Al and Ti 1.5 eV too high. So a change in the barrier for electrons between insulators was no better than predicting none. "}, "run_times": ["r²SCAN and HSE06 on the channel's crystal (8 atoms): 8 s on 16 vCPUs (Intel Xeon).", "melt, quench and vibrations of the glass with PET-MAD, 6 runs (108 atoms): 1,523 to 1,794 s each on 4 vCPUs (AMD EPYC).", "r²SCAN relaxation of the glass in the DFT code, 6 runs (108 atoms): 120 to 545 s each on 16 vCPUs (AMD EPYC, Intel Xeon).", "levels of the glass in the DFT code, once with HSE06 and twice with dielectric-dependent PBE0, 6 runs (108 atoms): 301 to 599 s each on 16 vCPUs (AMD EPYC, Intel Xeon).", "melt and quench of the insulator on the channel with PET-MAD, 10 runs (282 atoms): 758 to 1,489 s each on 16 vCPUs (AMD EPYC, Intel Xeon).", "r²SCAN relaxation of the stack in the DFT code, 10 runs (378 atoms): 157 to 323 s each on 16 vCPUs (AMD EPYC, Intel Xeon)."]}